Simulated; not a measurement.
{"formula": "Li3TaO4", "space_group": "C2/c", "property": "point defect", "of": {"defect": "O vacancy", "site": ["O", "8f", 0.1956, 0.1249, 0.3678]}, "method": {"name": "r²SCAN supercell at one k-point, searched from several starting structures in PBEsol, corrected for its size, and set against HSE06's band edges", "program": "VASP 6.6.1, with our DFT code for the band edges and the permittivity, and pydefect 0.10.1 for the correction", "known_error": "Seven anion vacancies' levels were 0.6 eV from measured ones on average; formation energies were 0.5 eV off for Schottky and Frenkel pairs, nearly all in halides, and a like calculation of neutral oxygen vacancies was 0.8 eV off."}, "notes": ["The remaining notes are on the crystal's structure and ground state.", "In a wide-gap oxide of Ti, V, Nb, Ta, Mo or W, the gap in r²SCAN is typically 0 to 15% below the measured edge of absorption, by our tests."], "caution": "Some of these results are doubtful; see the notes after them.", "structure": {"cell": {"a": 8.478, "b": 8.494, "c": 9.28, "beta": 117.06}, "sites": [["Li", "8f", 0.0413, 0.1023, 0.1251], ["Li", "8f", 0.1809, 0.3767, 0.3637], ["Li", "8f", 0.1869, 0.1186, 0.8862], ["Ta", "8f", 0.0796, 0.3583, 0.6248], ["O", "8f", 0.0578, 0.3904, 0.1126], ["O", "8f", 0.0606, 0.1372, 0.6179], ["O", "8f", 0.1657, 0.3762, 0.8625], ["O", "8f", 0.1956, 0.1249, 0.3678]], "relaxed_in": "r²SCAN", "starting_structure": "a measured one from the Crystallography Open Database"}, "values": {"host_band_gap_eV": 6.21, "stable_charges": [2, 1, 0, -1, -2], "further_charges_may_be_stable": true, "transition_levels": [{"charges": "+2/+1", "above_valence_band_eV": 3.83, "below_conduction_band_eV": 2.38}, {"charges": "+1/0", "above_valence_band_eV": 4.7, "below_conduction_band_eV": 1.52}, {"charges": "0/-1", "above_valence_band_eV": 5.35, "below_conduction_band_eV": 0.86}, {"charges": "-1/-2", "above_valence_band_eV": 5.59, "below_conduction_band_eV": 0.62}], "formation_energy_with_fermi_level_at_valence_band_top_eV": {"+2": -6.21, "+1": -2.37, "0": 2.32, "-1": 7.67, "-2": 13.27}, "formation_energy_with_fermi_level_in_mid_gap_eV": 0.01, "growth_for_these_energies": {"favours_the_defect": "most", "chemical_potentials_from_elements_at_0_K_eV": {"O": -4.87}, "in_equilibrium_with": ["elemental Ta", "solid Li₈Ta₂O₉ (structure by analogy)"]}, "opposite_growth": {"chemical_potentials_from_elements_at_0_K_eV": {"O": -1.1}, "in_equilibrium_with": ["O₂ gas at 1000 K and 1 bar"], "adds_to_formation_energy_eV": 3.77}, "unpaired_electrons": {"+2": 0, "+1": 1, "0": 0, "-1": 1, "-2": 0}, "capture_of_a_carrier": {"charge_before": 1, "captures": "hole", "zero_phonon_line_eV": 3.83, "relaxation_energy_eV": 1.47, "mean_phonon_energy_meV": 62, "huang_rhys_factor": 23.8, "classical_barrier_to_nonradiative_capture_eV": 0.95, "emission_peak_if_radiative_eV": 2.36, "emission_width_at_300_K_eV": 0.78}}, "ground_state": {"method": "r²SCAN", "program": "our DFT code", "energy_above_hull_meV_per_atom": 0, "magnetic_order": "none"}, "notes_on_the_results": {"notes": ["Charges from +2 to −2 were calculated, in a supercell of 128 atoms whose images lie 9.3 Å apart. There, at one mean-value k-point, away from Γ, VASP relaxed 13 defect structures with PBEsol, and then, with r²SCAN, the best at each charge that the defect held. A relaxation stops, often at its first step in the second functional, once it is predicted to gain under 4 meV more in the first or 8 meV in the second, and that gain is counted. One that runs out of steps may have up to 50 meV left. The size correction (after Kumagai and Oba) uses a static permittivity of 14 to 21 by axis. Of three sites it is on the one that is lowest at a charge of +2, by 0.03 and 0.20 eV in PBEsol. Its other charges were started only there, and on another site its levels may differ. Of the four sites that O has, only three were calculated.", "Aligned by the mean electrostatic potential, HSE06's valence-band top lies 0.76 eV below r²SCAN's, and its conduction-band bottom 0.32 eV above r²SCAN's, whose gap is 5.13 eV with the supercell's settings. These values leave out spin–orbit coupling, which narrows the ground state's gap by 0.05 eV. Unless it is said below, a deep level stays put while those edges move, so its depth changes by that edge's shift.", "At a charge of +2, its nearest Ta (at first 1.88 Å away) moves about 0.4 Å outwards, and its 5 nearest Li (at first 2.04 to 2.22 Å away) move by 0.2 to 0.4 Å outwards. At a charge of +1, with one unpaired electron and 55% of the atoms' spin on one Ta, its nearest Ta (at first 1.88 Å away) moves about 0.2 Å outwards, and its 5 nearest Li (at first 2.04 to 2.22 Å away) move by 0.1 to 0.3 Å outwards. At a charge of 0, its nearest Ta (at first 1.88 Å away) moves about 0.05 Å outwards, and its 5 nearest Li (at first 2.04 to 2.22 Å away) move about 0.05 Å outwards. At a charge of −1, with one unpaired electron and 51% of the atoms' spin on one Ta, its nearest Ta (at first 1.88 Å away) moves about 0.25 Å outwards, and its 5 nearest Li (at first 2.04 to 2.22 Å away) move by 0.1 to 0.3 Å outwards. At a charge of −2, its nearest Ta (at first 1.88 Å away) moves about 0.2 Å outwards, and its 5 nearest Li (at first 2.04 to 2.22 Å away) move by under 0.05 Å on average.", "At a charge of +1 the defect can capture a hole from the valence-band top, which frees 3.83 eV. The atoms then move, by 3.6 amu^½ Å in mass-weighted distance, and give 1.47 eV to phonons, so the emission peaks at 2.36 eV. Of that relaxation, 0.39 eV is the correction for the cell's size, mostly for the ions' polarisation beyond it. The motion and its forces are only those within the cell. By the forces that set off that motion, the phonons' mean energy is 62 meV, and so the Huang–Rhys factor is 24. That makes the band 0.71 eV wide at half its height in the cold, and 0.78 eV at 300 K. The two states' parabolas cross 0.95 eV up, which is the classical barrier to capture without light. Any error in HSE06's gap passes into these energies. Stiff modes rule the phonons' mean energy, so the Huang–Rhys factor is a lower bound. The hole is taken from its band's edge, though by this method it first traps itself in this crystal, by 0.82 eV, which would lower the zero-phonon line by as much. In our tests in GaN, this method's emission peaks were 0.15 to 0.9 eV too low.", "A separate search, for the crystal's neutral vacancies, which our DFT code relaxed from a learned potential's guesses, found this defect lower, with a formation energy at the valence-band top of 1.68 eV at a charge of 0, though perhaps on another site. So a stable charge or a level may be missing or wrong here.", "O₂ is taken as no richer than at 1000 K and 1 bar, and all else is at 0 K. With the Fermi level less than 3.10 eV above the valence-band top its energy is below zero, so it would form until it had pushed the Fermi level back.", "By this method, the last electron at a charge of −1 and −2 is bound hardly more deeply, if at all, than one that traps itself in the perfect crystal, which gains 1.01 eV with its self-interaction avoided. So it may belong or pass to the host, and those charges may not be stable. In such a compound of Ta, HSE06's gap may be too wide as well as too narrow, and the levels' depths err with it. The edges' error also passes into the formation energies of charged states, and of those with a shallow or localised carrier."]}, "run_times": {"this_property": ["Our DFT code, r²SCAN single point (32 atoms, 32 k-points): 11 s on 4 vCPUs (AMD EPYC).", "Our DFT code, HSE06 single point with band energies (32 atoms, 18 k-points, bands at 3 k-points): 64 s on 16 vCPUs (AMD EPYC).", "Our DFT code, r²SCAN single point with band energies (32 atoms, 72 k-points, bands at 4 k-points): 7 s on 16 vCPUs (AMD EPYC).", "Our DFT code, r²SCAN DFPT Γ-point phonons, permittivity and Born charges with their ground state (32 atoms, 32 k-points, further k-points of its own for the field's response): 52 s on 16 vCPUs (AMD EPYC).", "pydefect, finite-size charge corrections, 17 runs: 2 to 5 s each on 4 vCPUs, summing to 55 s.", "Its runs, timed or not, include those on the perfect crystal, and any on an element, but not those behind its hull of competing phases."]}}